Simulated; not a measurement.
{"formula": "Ba2Au2BiAs", "space_group": "P-6m2", "property": "Bader charges", "method": {"name": "r²SCAN+rVV10, with Bader's analysis of the density", "program": "our DFT code", "known_error": "In our tests on over 100 crystals, our DFT code's and VASP's mean charges of an element differed by 0.01 e in the median, and by about 0.3 e at most, in perchlorates, where our DFT code's match a calculation with all the electrons."}, "notes": ["Sites are numbered by element in the order of the structure's list, and are given only where an element's atoms differ by 0.05 e or more.", "A Bader charge is not an oxidation state: in a salt it's usually smaller, and in an alloy it also counts how the atoms share the space.", "Our own script averages the atoms' charges, and gives any maximum of the density on a bond between two like atoms of a non-metal or metalloid to those atoms.", "Electrons between the atoms, as in an electride, count as an atom's unless the density has a maximum there.", "The values leave out spin–orbit coupling."], "caution": "The crystal's structure or ground state is in some doubt; see the notes after the results.", "values": {"mean_charges_e": {"Ba": 1.36, "Au": -0.73, "Bi": -0.46, "As": -0.81}, "charges_of_unlike_sites_e": {"Au1": -0.62, "Au2": -0.84}, "mean_basin_volumes_Å3": {"Ba": 27.2, "Au": 29.7, "Bi": 34.8, "As": 30.0}}, "structure": {"cell": {"a": 4.75, "c": 9.14}, "sites": [["Ba", "2g", 0, 0, 0.2364], ["Au", "1c", "1/3", "2/3", 0], ["Au", "1f", "2/3", "1/3", 0.5], ["Bi", "1d", "1/3", "2/3", 0.5], ["As", "1e", "2/3", "1/3", 0]], "relaxed_in": "r²SCAN+rVV10", "starting_structure": "a calculated one from the Open Quantum Materials Database"}, "ground_state": {"method": "r²SCAN+rVV10", "program": "our DFT code", "energy_above_hull_meV_per_atom": 34, "magnetic_order": "none"}, "notes_on_the_results": {"notes": ["The remaining notes are on the crystal's structure and ground state.", "The ground state's bands, in r²SCAN+rVV10, touch or overlap only slightly, and that functional can close a real gap.", "Spin–orbit coupling takes the ground state's density of states at the Fermi level from 0.06 to 0.10 per eV per atom."]}, "run_times": {"this_property": ["Our DFT code, r²SCAN+rVV10 single point with Bader charges (6 atoms, 256 k-points): 19 s on 4 vCPUs (AMD EPYC)."]}}